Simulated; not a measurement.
{"material": "amorphous SiO₂/largely crystalline HfO₂ with an oxide layer of 50% B and 50% Mo", "family": "dipole layers between amorphous silica and largely crystalline hafnia", "design": {"dopant": "Mo", "codopant": "B", "share": 50}, "added_cations_1e14_per_cm2": {"B": 3.63, "Mo": 3.63}, "method": "Learned potentials made this structure. NEP89 quenched the two films, and PET-MAD relaxed them, and then, with every mass set to 25 u, melted the middle of the stack at 5000 K, held it at 3200 K for 4.5 ps, cooled it to 1400 K in 9 ps and then to 100 K, and relaxed it. r²SCAN at 500 eV (PAW, Γ point, dipole correction) then relaxed it for up to 12 steps, towards 0.12 eV/Å. Atoms tagged 0 stayed where the potentials put them, and those tagged 2 moved as one body. The undoped stacks' and crystalline oxides' values were calculated beforehand in the DFT code, with the same PAW files. A threshold shift is the vacuum step of a blank, which is the same stack with a layer of HfO₂, less this stack's.", "check_against_measurements": "This method missed its check: for six elements, differences between mean shifts were 0.32 V off, where 0.25 was allowed and predicting no change gives 0.44. That supports a large change's direction, and not its size. The other quantities are unchecked. No measured shift was compared for B. No measured shift was compared for Mo.", "limits": "There is no silicon channel, gate metal or fixed charge, and the layer was put at the interface by hand. The potentials have no explicit long-range electrostatics. PET-MAD's energies favour large dipoles more than r²SCAN's do, so it probably exaggerates differences between layers. The slab's free faces can set its gap. The melt's height is fixed by an assumed volume for each oxide, which the added thickness mostly repeats.", "note": "This is one small glass. Its step scatters from glass to glass by 0.6 to 1.2 V, depending on the layer, so only the mean of many is a prediction. A state's shares are as the DFT code divides it among the atoms, and another division would give other shares.", "zero_of_the_shifts": "The blank only adds HfO₂ to HfO₂, which should shift nothing, yet its vacuum step lies 0.26 ± 0.05 V from that of the stack with no layer, for an unknown cause. So the zero of these shifts is unsure by about that much, and those from the blank were mostly more negative than the measured ones. This layer's mean shift is negative from the blank and positive from the stack with no layer, so the calculation doesn't show which way it moves a threshold.", "threshold_shift_of_all_cells_V": {"mean": -0.224, "standard_error": 0.072, "cells": 122, "mean_from_the_stack_with_no_layer": 0.048}, "r2SCAN": {"vacuum_step_hafnia_less_silica_eV": -1.253, "slab_gap_eV": 2.243, "highest_filled_state_shares": {"O": 0.95, "Si": 0.0, "Hf": 0.04, "Mo": 0.0, "B": 0.0}, "lowest_empty_state_shares": {"O": 0.36, "Si": 0.0, "Hf": 0.05, "Mo": 0.59, "B": 0.0}, "threshold_shift_V": -0.086, "largest_force_left_eV_per_angstrom": 0.093, "dopants": {"B": {"effective_coordination_number": 2.97, "oxygen_bond_angstrom": 1.37, "share_of_its_oxygens_on_Si": 0.67, "share_of_its_oxygens_on_Hf": 0.08}, "Mo": {"effective_coordination_number": 4.32, "oxygen_bond_angstrom": 1.807, "share_of_its_oxygens_on_Si": 0.06, "share_of_its_oxygens_on_Hf": 0.56}}, "Si_O_Si_bridges": 42, "oxygens_on_one_Si": 12, "O_O_bonds": 0}, "structure_from_the_learned_potentials": {"cell_angstrom": [10.5, 10.5, 30.0], "elements": "O Si O O O O Si O O O Si O O O Si O O Si O Si O Si O O O Si O Si Si O Si Si O O O O Si O O O O O Si O O O O O Si Si Si Si O O O O O O O O Si O O Si Si Si O O Si O Si O Hf O O O Hf Hf Hf O O O Hf Hf O O O Hf Hf O O Hf O O O O Hf O O Hf Hf Hf O O O O O O Hf O Hf O O O O O Hf O Hf Hf O Hf O Hf O O O O O O Hf O Hf O O O O O Hf Hf O O O O Mo O B B B O O B O O O O O O O O O Mo O O O Mo O O Mo O", "tags": "10101111011001011011101010001011110111000010000100101010010000010110110022222221112212211212111112211222112221112121212121212121221122121211121111111111111111111111111111", "positions_angstrom": [[9.856, 3.114, 12.929], [9.276, 6.598, 8.93], [1.586, 9.709, 10.784], [2.996, 5.014, 5.213], [8.326, 2.23, 11.011], [9.894, 8.604, 11.841], [6.93, 7.03, 14.036], [0.188, 0.613, 12.49], [1.563, 6.036, 6.944], [8.906, 6.424, 10.506], [0.668, 2.171, 12.612], [9.256, 2.443, 7.498], [2.486, 1.594, 8.938], [5.333, 9.912, 13.02], [8.118, 1.306, 7.387], [9.378, 0.022, 10.237], [2.878, 5.876, 11.684], [5.619, 5.34, 8.484], [3.929, 0.61, 11.187], [3.229, 9.743, 10.636], [7.517, 3.242, 15.682], [3.418, 9.474, 7.467], [1.836, 4.978, 13.998], [8.483, 7.932, 8.412], [5.599, 2.062, 12.45], [4.455, 5.193, 5.916], [5.246, 6.572, 5.554], [1.819, 4.564, 6.281], [5.39, 0.587, 11.896], [4.248, 5.209, 7.574], [2.36, 3.63, 14.729], [1.825, 2.904, 9.708], [2.223, 7.504, 13.642], [0.281, 6.232, 12.34], [0.328, 7.123, 8.877], [4.804, 4.231, 12.187], [0.042, 9.982, 11.308], [3.064, 3.909, 10.02], [0.644, 3.569, 8.785], [4.739, 2.2, 7.63], [10.146, 8.079, 6.502], [4.772, 8.794, 6.891], [9.425, 7.047, 11.941], [6.522, 4.073, 7.965], [7.016, 1.912, 6.353], [3.622, 9.763, 9.07], [6.17, 6.789, 8.012], [6.684, 0.156, 10.984], [5.922, 2.996, 6.874], [5.887, 7.631, 6.639], [7.95, 0.857, 10.25], [8.675, 8.676, 6.986], [1.814, 2.417, 13.75], [8.685, 10.321, 7.035], [1.206, 2.523, 11.135], [0.257, 4.085, 6.178], [2.465, 3.141, 6.802], [8.242, 6.914, 13.038], [2.119, 8.528, 7.32], [7.323, 1.287, 8.801], [10.026, 3.853, 7.631], [3.101, 0.407, 6.734], [5.366, 3.873, 5.614], [3.948, 4.878, 10.977], [0.922, 7.451, 7.383], [8.338, 2.697, 12.548], [5.67, 7.591, 13.088], [9.201, 5.213, 8.031], [1.802, 6.124, 12.872], [5.144, 5.448, 10.017], [3.167, 1.871, 7.482], [7.318, 8.254, 6.148], [9.628, 2.413, 23.257], [8.273, 9.417, 24.718], [3.022, 5.913, 24.728], [8.272, 5.913, 24.719], [9.641, 5.912, 23.25], [6.971, 4.16, 24.357], [9.64, 9.414, 23.249], [9.206, 6.06, 21.146], [4.157, 9.448, 21.027], [1.726, 3.434, 18.592], [1.726, 7.663, 24.358], [6.978, 7.664, 24.349], [8.543, 8.247, 18.857], [8.214, 0.677, 22.767], [5.823, 2.415, 24.786], [0.151, 2.337, 19.475], [7.863, 7.575, 20.647], [2.964, 4.156, 22.776], [1.537, 5.672, 20.645], [1.718, 0.665, 24.365], [0.206, 6.476, 16.716], [9.337, 9.37, 21.098], [6.965, 5.669, 19.988], [10.027, 9.448, 17.14], [5.287, 2.352, 19.255], [0.57, 2.413, 24.787], [5.493, 4.161, 22.973], [5.627, 4.339, 15.974], [2.748, 4.108, 20.687], [4.388, 5.914, 23.255], [0.245, 4.161, 22.974], [5.833, 5.918, 24.777], [1.56, 9.273, 20.822], [9.45, 3.867, 19.046], [2.977, 7.665, 22.773], [5.492, 0.667, 22.973], [4.376, 2.415, 23.264], [9.399, 2.4, 21.175], [2.678, 0.575, 20.654], [4.282, 4.165, 19.357], [5.834, 9.412, 24.779], [1.257, 0.571, 19.149], [5.503, 7.665, 22.961], [2.469, 5.286, 17.365], [6.971, 0.666, 24.356], [6.922, 2.702, 20.443], [4.388, 9.415, 23.257], [10.458, 9.498, 19.423], [3.014, 2.416, 24.746], [2.471, 7.392, 20.674], [8.215, 4.154, 22.768], [8.323, 4.292, 20.565], [0.581, 5.917, 24.781], [1.565, 2.41, 20.927], [3.022, 9.416, 24.729], [4.097, 2.267, 21.084], [0.244, 0.668, 22.974], [2.963, 0.677, 22.778], [5.068, 6.035, 19.165], [7.717, 0.255, 16.526], [1.72, 4.16, 24.364], [8.265, 2.415, 24.736], [0.962, 7.739, 18.88], [0.255, 7.664, 22.964], [7.394, 7.999, 15.32], [8.228, 7.666, 22.764], [7.975, 0.884, 20.679], [7.749, 8.867, 17.04], [1.855, 0.585, 16.53], [0.58, 9.411, 24.78], [3.412, 7.271, 18.876], [5.68, 1.364, 15.096], [7.331, 1.542, 15.282], [2.288, 8.007, 16.0], [5.848, 3.397, 12.41], [1.9, 3.983, 17.375], [1.811, 8.234, 14.683], [9.924, 1.247, 15.397], [4.057, 5.967, 21.147], [5.003, 8.652, 12.545], [6.445, 5.641, 14.66], [4.041, 8.568, 11.514], [5.469, 5.772, 17.278], [9.287, 0.75, 19.19], [6.565, 0.63, 19.164], [4.142, 0.503, 19.138], [5.89, 9.041, 17.882], [7.964, 1.419, 13.537], [5.649, 2.923, 17.457], [0.438, 10.452, 15.889], [0.918, 9.25, 14.511], [7.144, 3.814, 12.653], [1.594, 3.432, 16.181], [5.505, 9.628, 19.594], [3.925, 3.785, 15.069], [6.834, 9.624, 20.958], [1.671, 6.939, 17.39], [5.867, 7.784, 19.984]]}, "structure_after_r2SCAN": {"cell_angstrom": [10.5, 10.5, 30.0], "elements": "O Si O O O O Si O O O Si O O O Si O O Si O Si O Si O O O Si O Si Si O Si Si O O O O Si O O O O O Si O O O O O Si Si Si Si O O O O O O O O Si O O Si Si Si O O Si O Si O Hf O O O Hf Hf Hf O O O Hf Hf O O O Hf Hf O O Hf O O O O Hf O O Hf Hf Hf O O O O O O Hf O Hf O O O O O Hf O Hf Hf O Hf O Hf O O O O O O Hf O Hf O O O O O Hf Hf O O O O Mo O B B B O O B O O O O O O O O O Mo O O O Mo O O Mo O", "tags": "10101111011001011011101010001011110111000010000100101010010000010110110022222221112212211212111112211222112221112121212121212121221122121211121111111111111111111111111111", "positions_angstrom": [[9.805, 3.071, 12.898], [9.276, 6.598, 8.93], [1.52, 9.68, 10.74], [2.996, 5.014, 5.213], [8.302, 2.163, 10.998], [9.819, 8.557, 11.799], [6.786, 6.927, 13.921], [0.095, 0.559, 12.442], [1.563, 6.036, 6.944], [8.849, 6.39, 10.475], [0.592, 2.109, 12.552], [9.256, 2.443, 7.498], [2.486, 1.594, 8.938], [5.303, 9.849, 12.957], [8.118, 1.306, 7.387], [9.334, -0.039, 10.18], [2.82, 5.848, 11.662], [5.619, 5.34, 8.484], [3.86, 0.577, 11.191], [3.161, 9.725, 10.614], [7.42, 3.219, 15.74], [3.418, 9.474, 7.467], [1.695, 4.89, 13.91], [8.483, 7.932, 8.412], [5.581, 2.035, 12.31], [4.455, 5.193, 5.916], [5.246, 6.572, 5.554], [1.819, 4.564, 6.281], [5.348, 0.536, 11.841], [4.248, 5.209, 7.574], [2.213, 3.546, 14.648], [1.81, 2.889, 9.7], [2.114, 7.439, 13.62], [0.196, 6.189, 12.291], [0.328, 7.123, 8.877], [4.761, 4.204, 12.161], [-0.024, 9.927, 11.264], [3.042, 3.892, 10.012], [0.644, 3.569, 8.785], [4.739, 2.2, 7.63], [10.146, 8.079, 6.502], [4.772, 8.794, 6.891], [9.345, 7.006, 11.912], [6.522, 4.073, 7.965], [7.016, 1.912, 6.353], [3.622, 9.763, 9.07], [6.17, 6.789, 8.012], [6.637, 0.087, 10.929], [5.922, 2.996, 6.874], [5.887, 7.631, 6.639], [7.916, 0.8, 10.232], [8.675, 8.676, 6.986], [1.743, 2.31, 13.675], [8.685, 10.321, 7.035], [1.148, 2.472, 11.092], [0.257, 4.085, 6.178], [2.465, 3.141, 6.802], [8.146, 6.863, 12.985], [2.119, 8.528, 7.32], [7.323, 1.287, 8.801], [10.026, 3.853, 7.631], [3.101, 0.407, 6.734], [5.366, 3.873, 5.614], [3.913, 4.871, 10.962], [0.922, 7.451, 7.383], [8.287, 2.663, 12.519], [5.555, 7.501, 12.968], [9.201, 5.213, 8.031], [1.714, 6.07, 12.824], [5.112, 5.447, 10.008], [3.167, 1.871, 7.482], [7.318, 8.254, 6.148], [9.007, 2.266, 23.056], [7.652, 9.27, 24.517], [2.402, 5.766, 24.526], [7.652, 5.766, 24.518], [9.02, 5.765, 23.049], [6.35, 4.014, 24.155], [9.02, 9.267, 23.048], [8.619, 5.902, 20.947], [3.554, 9.259, 20.796], [1.153, 3.352, 18.432], [1.105, 7.516, 24.156], [6.357, 7.517, 24.148], [8.036, 8.106, 18.681], [7.594, 0.53, 22.566], [5.202, 2.268, 24.584], [-0.427, 2.198, 19.273], [7.291, 7.43, 20.458], [2.344, 4.009, 22.575], [0.989, 5.577, 20.439], [1.097, 0.518, 24.163], [-0.122, 6.336, 16.475], [8.732, 9.229, 20.907], [6.38, 5.508, 19.82], [9.628, 9.33, 17.004], [4.758, 2.217, 19.077], [-0.05, 2.266, 24.586], [4.873, 4.014, 22.771], [5.452, 4.267, 15.884], [2.161, 3.981, 20.475], [3.768, 5.767, 23.054], [-0.376, 4.014, 22.773], [5.212, 5.772, 24.576], [0.969, 9.153, 20.658], [8.848, 3.696, 18.83], [2.356, 7.518, 22.572], [4.872, 0.52, 22.772], [3.755, 2.268, 23.063], [8.82, 2.254, 20.969], [2.119, 0.454, 20.446], [3.713, 4.009, 19.147], [5.213, 9.265, 24.578], [0.707, 0.44, 18.95], [4.882, 7.518, 22.76], [2.083, 5.174, 17.285], [6.35, 0.519, 24.155], [6.341, 2.539, 20.305], [3.767, 9.268, 23.056], [9.919, 9.354, 19.26], [2.393, 2.269, 24.544], [1.936, 7.295, 20.485], [7.594, 4.007, 22.567], [7.74, 4.135, 20.363], [-0.04, 5.77, 24.58], [0.978, 2.282, 20.729], [2.401, 9.269, 24.528], [3.506, 2.132, 20.887], [-0.376, 0.521, 22.772], [2.342, 0.53, 22.577], [4.526, 5.876, 18.976], [7.357, 0.195, 16.428], [1.099, 4.013, 24.162], [7.644, 2.268, 24.535], [0.461, 7.61, 18.699], [-0.366, 7.517, 22.763], [7.149, 7.93, 15.192], [7.607, 7.519, 22.562], [7.404, 0.716, 20.481], [7.298, 8.801, 16.911], [1.556, 0.372, 16.447], [-0.04, 9.264, 24.579], [2.917, 7.2, 18.685], [5.525, 1.538, 14.921], [7.179, 1.562, 15.228], [1.988, 7.937, 15.956], [5.813, 3.37, 12.336], [1.507, 3.885, 17.246], [1.577, 8.147, 14.624], [9.662, 1.157, 15.372], [3.489, 5.822, 20.939], [4.925, 8.602, 12.475], [6.308, 5.539, 14.549], [3.941, 8.535, 11.476], [5.098, 5.717, 17.116], [8.732, 0.588, 19.003], [6.013, 0.481, 18.965], [3.593, 0.37, 18.937], [5.385, 8.932, 17.66], [7.87, 1.412, 13.506], [5.37, 2.891, 17.386], [0.126, 10.296, 15.795], [0.623, 9.101, 14.404], [7.105, 3.791, 12.593], [1.376, 3.291, 16.044], [4.94, 9.476, 19.365], [3.76, 3.727, 14.993], [6.227, 9.479, 20.767], [1.277, 6.828, 17.263], [5.323, 7.636, 19.763]]}, "run_times": ["melt and quench of 2 cells with the learned potential PET-MAD, 64 runs (170 atoms): 2,168 to 5,358 s each on 4 vCPUs (AMD EPYC, Intel Xeon).", "r²SCAN relaxation, 128 runs (170 atoms): 112 to 1,341 s each on 16 vCPUs (AMD EPYC, Intel Xeon).", "HSE06 single point, 4 runs (170 atoms): 652 to 922 s each on 16 vCPUs (AMD EPYC, Intel Xeon)."]}